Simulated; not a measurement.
{"formula": "Ni2Mo3O8", "space_group": "P6_3mc", "property": "relaxed structure and ground state", "method": {"name": "PBE", "program": "dft", "in_general": "The crystal is relaxed with density functional theory in a plane-wave PAW code, using PBE, a GGA functional, with spin. DFT starts from a learned potential's guess (PET-MAD or PET-OMat) where that lies near the starting structure, and from the starting structure too where the guess goes far. A few collinear magnetic orders are tried wherever a moment survives, and the relaxation keeps the starting symmetry unless such an order lowers it. All this is at 0 K, for perfectly ordered crystals, without zero-point energy, spin–orbit coupling, a Hubbard U or long-range dispersion forces."}, "values": {"volume_Å3_per_atom": 11.05, "density_g_per_cm3": 6.16, "formation_energy_eV_per_atom": -1.528, "band_gap_eV": 0.37, "least_direct_gap_eV": 0.45, "magnetic_order": "antiferromagnetic", "net_spin_moment_μB_per_formula_unit": 0.0, "largest_atomic_spin_moment_μB": 1.48}, "structure": {"cell": {"a": 5.775, "c": 9.946}, "sites": [["Ni", "2b", "1/3", "2/3", 0], ["Ni", "2b", "1/3", "2/3", 0.4378], ["Mo", "6c", 0.146, 0.854, 0.7013], ["O", "2a", 0, 0, 0.0603], ["O", "2b", "1/3", "2/3", 0.8044], ["O", "6c", 0.1697, 0.8303, 0.3169], ["O", "6c", 0.4888, 0.5112, 0.583]], "relaxed_in": "PBE", "starting_structure": "a calculated one from the Materials Cloud three-dimensional crystals database, as copied in the data set Massive Atomic Diversity", "before_relaxation": {"space_group": "P6_3mc", "cell": {"a": 5.716, "c": 9.748}, "sites": [["Ni", "2b", "1/3", "2/3", 0], ["Ni", "2b", "1/3", "2/3", 0.4347], ["Mo", "6c", 0.1466, 0.8534, 0.6994], ["O", "2a", 0, 0, 0.0565], ["O", "2b", "1/3", "2/3", 0.8033], ["O", "6c", 0.1706, 0.8294, 0.3167], ["O", "6c", 0.4892, 0.5108, 0.58]]}}, "notes_on_the_results": {"notes": ["Relaxed Ni₂Mo₃O₈: space group P6_3mc, 26 atoms in the primitive cell, 11.05 Å³ per atom, 6.16 g/cm³", "Neighbours: Ni1 has 4 O (1 at 1.95 and 3 at 1.96 Å) [NiO₄ tetrahedron, angles 104 to 115°]. Ni2 has 6 O (3 at 2.03 and 3 at 2.12 Å) [NiO₆ octahedron, angles 79 to 96°]. Mo has 6 O at 1.96 to 2.14 Å and 2 Mo at 2.53 Å [MoO₆ octahedron, angles 79 to 100°]. O1 has 3 Mo at 2.02 Å. O2 has 1 Ni at 1.95 Å and 3 Mo at 2.14 Å. O3 has 2 Mo at 1.96 Å and 1 Ni at 2.03 Å. O4 has 2 Ni at 1.96 and 2.12 Å and 2 Mo at 2.10 Å. The shortest Ni–Mo distance is 3.22 Å and Ni–Ni 3.39 Å.", "DFT ends in this structure both from the starting structure and from a learned potential's guess.", "Formation energy: −1.528 eV per atom, from ferromagnetic fcc Ni (space group Fm-3m), bcc Mo (space group Im-3m) and O₂ molecules.", "Magnetism: antiferromagnetic, with no net moment. Spins are opposed in 1/3 of the Ni1–Ni2 pairs at 3.39 Å and in none at 4.35 Å. The spins form (100) layers 1.7 to 3.3 Å apart, two up and two down. The moments within atomic spheres, whose radii are about 0.4 of each atom's shortest bond and so grow with it, are Ni1 ±1.44; Ni2 ±1.48; O2 ±0.05; O3 ±0.05; O4 ±0.13 and ±0.01 μB.", "This is the lowest state found from 14 collinear starts. On the structure relaxed from parallel spins, rougher runs with fewer k-points give the states these energies in meV per Ni, by the share of Ni1–Ni2 pairs that are opposed: parallel, 0; this order (1/3 at 3.39 Å and none at 4.37 Å), +1.3; 1/3 at 3.39 Å and all at 4.37 Å, +3.0; none at 3.39 Å and half at 4.37 Å, +4.1; all at 3.39 Å and all at 4.37 Å, +9.1. With each relaxed and with the full k-points, this state lies 5.4 meV per Ni below parallel spins. The list leaves out further states, from +4.2 up.", "This order strains the crystal by up to 0.2% and shifts atoms by up to 0.09 Å, which is averaged out in the structure above. Before that averaging, Ni2 has 6 O at 1.99 to 2.14 Å.", "Band gap (PBE): 0.37 eV, indirect. The least direct gap is 0.45 eV. That is in the zone of the magnetic cell, which is twice as large as the crystal's primitive cell and folds its bands."]}, "run_times": {"this_calculation": ["The learned potential PET-OMat, first guess at the structure, which DFT may not use (26 atoms): 15 s on 4 vCPUs (AMD EPYC).", "PBE single point (26 atoms, 48 k-points, spin-polarised): 3.4 min on 4 vCPUs (AMD EPYC).", "PBE relaxation, 5 runs (spin-polarised): from 8 s (26 atoms, 75 k-points, 2 steps) to 66 s (26 atoms, 144 k-points, 12 steps) on 16 vCPUs (AMD EPYC), summing to 2.6 min.", "PBE single point, 15 runs (26 atoms): from 9 s (75 k-points, light settings) to 47 s (192 k-points, spin-polarised) on 4 vCPUs (AMD EPYC), summing to 5.6 min.", "PBE single point, 7 runs (52 atoms, spin-polarised): from 27 s (54 k-points, light settings) to 2.2 min (96 k-points) on 16 vCPUs, summing to 6.8 min.", "PBE single point with band energies, 2 runs (52 atoms, 96 k-points, spin-polarised): 69 s (bands at 18 k-points) and 1.8 min (bands at 49 k-points) on 16 vCPUs (AMD EPYC).", "Together these used 3.9 vCPU-hours."]}}